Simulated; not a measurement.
{"formula": "YV0.75Co0.25O3", "space_group": "Pnma", "property": "random alloy", "of": {"alloy": "YV1-xCoxO3", "x": 0.25}, "method": {"name": "r²SCAN+U (U = 1 eV on V and 2.3 eV on Co) on a special quasirandom cell of 80 atoms, at 0 K and without the entropy of mixing; the gap is HSE06's without spin–orbit coupling, from that cell's highest filled level to its lowest empty one", "program": "The DFT code, and icet 4.0 for the arrangement", "known_error": "In our tests on 44 magnetic insulators of 3d metals, HSE06 missed the measured gap, mostly an edge of absorption, by 0.7 eV on average, and was usually too wide."}, "notes": ["The gap is that of one small arrangement, whose outermost levels may lie on a few atoms, so it can differ in a larger cell.", "In our tests two codes' mixing energies differed by up to 1.3 meV per atom, which here would be 0.03 eV in the interaction parameter.", "HSE06 can hold up the moments of an open d shell, and open a false gap in a compound that is really a metal, or make a real gap far too wide.", "r²SCAN+U can choose the wrong magnetic order for an end member, or give one to a crystal that really has none.", "The cell holds only 4 Co atoms, so it is a rough stand-in for a random alloy.", "The distances are means over each shared site's 6 nearest atoms.", "The formation energy is relative to hcp Y (ferromagnetic in r²SCAN, unlike the real metal; the moments lower that metal by about 40 meV per Y atom), V's fitted energy, Co's fitted energy and O₂'s fitted energy."], "caution": "Some of these results are doubtful; see the notes after them.", "structure": {"cell": {"a": 5.641, "b": 7.549, "c": 5.26}, "sites": [["Y", "4c", 0.0723, 0.25, 0.4797], [{"V": 0.75, "Co": 0.25}, "4a", 0, 0, 0], ["O", "4c", 0.4592, 0.25, 0.6126], ["O", "8d", 0.1937, 0.557, 0.6913]], "relaxed_in": "r²SCAN+U", "starting_structure": "one between the relaxed YVO3 and YCoO3, both begun in the structure of YVO3, which is a measured one from the Crystallography Open Database"}, "values": {"band_gap_eV": 1.75, "mixing_energy_meV_per_atom": -31.8, "interaction_parameter_eV_per_shared_site": -0.847, "formation_energy_eV_per_atom": -3.144, "net_spin_moment_μB_per_atom": 0.37, "mean_sizes_of_spin_moments_in_atomic_spheres_μB": {"V": 1.28, "Co": 2.15}, "density_g_per_cm3": 5.63, "volume_Å3_per_atom": 11.2, "volume_above_vegards_law_percent": 1.6, "mean_nearest_neighbour_distances_Å": {"V–O": 1.99, "Co–O": 2.08}}, "ground_state": {"method": "r²SCAN+U", "program": "dft", "energy_above_hull_meV_per_atom": 33}, "notes_on_the_results": {"notes": ["Among measured and predicted phases the hull is of YVO4 (I4_1/amd), YVO3 (Pnma), Y2O3 (Ia-3) and Co, and lies 65 meV per atom below the end members in this structure, from which the mixing energy is taken.", "The cell's spins were started in the ferromagnetic order that was found for YVO3, with its ions' orbitals filled as in the end members. No other start was tried, so a lower state may exist, and a real alloy's spins may be disordered. The mixing energy is taken from each end member's own lowest state, which for YCoO3 has no moments.", "The structure is the supercell's average, in YVO3's symmetry, and the atoms lie up to 0.19 Å from its sites. A learned potential took the relaxation's first steps, and DFT finished it.", "The lowest calculated mixture of competing phases rests on the fitted energy of Co, with which that metal's compounds are usually off by 0.1 eV for each of its atoms, and seldom by over 0.3. Alloys and other metal-rich compounds of Co are left out in r²SCAN+U, and one of them might lower the mixture."]}, "run_times": {"this_property": ["r²SCAN+U single point, 12 runs (20 atoms): from 7 s (90 k-points, light settings) to 74 s (192 k-points, spin-polarised) on 4 vCPUs, summing to 6.8 min.", "r²SCAN+U single point, 21 runs (spin-polarised): from 14 s (20 atoms, 90 k-points, light settings) to 2.0 min (40 atoms, 48 k-points, light settings) on 16 vCPUs, summing to 20 min.", "r²SCAN+U search for the lowest filling of the orbitals, 4 runs (20 atoms, 18 k-points, spin-polarised, light settings): 43 s to 18 min each on 4 vCPUs, summing to 37 min.", "r²SCAN+U relaxation, 2 runs (20 atoms, spin-polarised): 73 s (90 k-points, 4 steps) and 84 s (36 k-points, 8 steps) on 4 vCPUs.", "r²SCAN+U relaxation (40 atoms, 24 k-points, spin-polarised, 5 steps): 6 s on one H100 GPU.", "r²SCAN+U single point with band energies (20 atoms, 200 k-points, bands at 118 k-points, spin-polarised): 41 s on 16 vCPUs (AMD EPYC).", "r²SCAN+U single point with band energies (20 atoms, 200 k-points, bands at 24 k-points, spin-polarised): 64 s on 4 vCPUs (Intel Xeon Platinum 8375C).", "The learned potential PET-OMat, first guess at the structure, which DFT may not use (20 atoms): 12 s on 4 vCPUs (AMD EPYC).", "r²SCAN+U single point, 10 runs (20 atoms): from 10 s (54 k-points, light settings) to 33 s (36 k-points, spin-polarised) on 4 vCPUs (AMD EPYC), summing to 4.4 min.", "r²SCAN+U single point, 8 runs (spin-polarised): from 10 s (20 atoms, 108 k-points, light settings) to 11 min (80 atoms, 48 k-points) on 16 vCPUs (AMD EPYC), summing to 14 min.", "r²SCAN+U relaxation, 5 runs: from 16 s (20 atoms, 200 k-points, 5 steps) to 22 min (80 atoms, 48 k-points, spin-polarised, 6 steps) on 16 vCPUs (AMD EPYC), summing to 34 min.", "r²SCAN+U single point with band energies, 4 runs: from 12 s (20 atoms, 200 k-points, bands at 81 k-points) to 20 min (80 atoms, 48 k-points, bands at 121 k-points, spin-polarised) on 16 vCPUs (AMD EPYC), summing to 37 min.", "r²SCAN+U single point with band energies (20 atoms, 200 k-points, bands at 7 k-points): 23 s on 4 vCPUs (AMD EPYC).", "The learned potential PET-OMat, relaxations of the shaken end members, with the choice of their supercell (80 atoms): 40 s on 4 vCPUs (AMD EPYC).", "icet and the learned potential PET-OMat, search for a special quasirandom structure, and its relaxation to start DFT from (80 atoms): 46 s on 4 vCPUs (AMD EPYC).", "r²SCAN+U relaxation, unconverged, 2 runs (80 atoms, 3×3×3 k-mesh, spin-polarised): 18 min (6 steps) and 19 min (7 steps) on 16 vCPUs (AMD EPYC).", "HSE06 single point with band energies (80 atoms, 8 k-points, bands at 2 k-points, spin-polarised): 8.1 min on 32 vCPUs (AMD EPYC).", "Together these used 46 vCPU-hours and 6 s of an H100.", "Its runs, timed or not, include those on its pure end members."]}}